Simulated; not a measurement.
{"formula": "Ti4NiGa3", "space_group": "Pmm2", "property": "relaxed structure and formation energy", "method": {"name": "r²SCAN", "program": "dft", "known_error": "On magnetic metals in our tests, it missed measured formation enthalpies by 0.08 eV per atom and volumes by 2% on average. Its competing phases and elements may have used any of our builds. Put on one zero, their energies agreed within 0.13 meV per atom in nine of ten, but about one magnetic run in fifty ended in another state."}, "notes": ["A learned potential took the relaxation's first steps, and DFT finished it. No distortion of lower symmetry was looked for, except any that an order of spins or orbitals brings, so the crystal may be unstable against one.", "The hull is built from a list of measured and predicted phases of these elements, in the same method. Most of those were relaxed by a learned potential and then loosely by DFT, which in a few left the potential's cell as it was.", "In our tests the cohesive energies of 22 transition metals missed by 0.4 eV per atom on average, and a compound carries its elements' errors in proportion.", "The states at the Fermi level are averaged over about 0.1 eV.", "A label such as Ti1 counts that element's sites, in the structure's order.", "The formation energy is relative to ω-Ti (lower in r²SCAN than its usual form), ferromagnetic fcc Ni and α-Ga.", "Our list of phases has no other structure of this formula, so none was compared."], "caution": "Some of these results are doubtful; see the notes after them.", "structure": {"cell": {"a": 3.092, "b": 3.976, "c": 10}, "sites": [["Ti", "1a", 0, 0, 0], ["Ti", "1b", 0, 0.5, 0.3385], ["Ti", "1c", 0.5, 0, 0.5195], ["Ti", "1d", 0.5, 0.5, 0.8251], ["Ni", "1a", 0, 0, 0.7528], ["Ga", "1b", 0, 0.5, 0.6033], ["Ga", "1c", 0.5, 0, 0.251], ["Ga", "1d", 0.5, 0.5, 0.094]], "relaxed_in": "r²SCAN", "before_relaxation": {"source": "a calculated one from the Alexandria database", "space_group": "Pmm2", "cell": {"a": 3.078, "b": 4.021, "c": 10.122}, "sites": [["Ti", "1a", 0, 0, 0], ["Ti", "1b", 0, 0.5, 0.3434], ["Ti", "1c", 0.5, 0, 0.5202], ["Ti", "1d", 0.5, 0.5, 0.8304], ["Ni", "1a", 0, 0, 0.7551], ["Ga", "1b", 0, 0.5, 0.6068], ["Ga", "1c", 0.5, 0, 0.2538], ["Ga", "1d", 0.5, 0.5, 0.0965]]}}, "values": {"formation_energy_eV_per_atom": -0.441, "energy_above_hull_meV_per_atom": 96, "cohesive_energy_eV_per_atom": 4.43, "band_gap_eV": 0.0, "states_at_fermi_level_per_eV_per_atom": 0.73, "unenhanced_sommerfeld_coefficient_mJ_per_K2_per_mol_of_atoms": 1.72, "density_g_per_cm3": 6.2, "volume_Å3_per_atom": 15.37, "magnetic_order": "ferromagnetic", "kind_of_order_is_decided_in_this_method": false, "net_moment_μB_per_formula_unit": 1.15, "dimensions_of_bonding": 3, "is_polar": true, "nearest_neighbours_Å": {"Ti–Ni": 2.47, "Ni–Ga": 2.49, "Ga–Ga": 2.53, "Ti–Ga": 2.65}, "neighbours": {"Ti1": "1 Ni at 2.47 Å, 6 Ga (4 at 2.69 and 2 at 2.95 Å) and 6 Ti (4 at 3.07 and 2 at 3.09 Å)", "Ti2": "7 Ga (1 at 2.65, 4 at 2.67 and 2 at 2.89 Å) and 6 Ti (2 at 3.09 and 4 at 3.10 Å)", "Ti3": "5 Ga (4 at 2.65 and 1 at 2.68 Å), 2 Ni at 2.80 Å and 6 Ti (2 at 3.09 and 4 at 3.10 Å)", "Ti4": "4 Ni at 2.62 Å, 3 Ga (1 at 2.69 and 2 at 2.70 Å) and 6 Ti (4 at 3.07 and 2 at 3.09 Å)", "Ni": "7 Ti (1 at 2.47, 4 at 2.62 and 2 at 2.80 Å), 2 Ga at 2.49 Å and 2 Ni at 3.09 Å", "Ga1": "2 Ni at 2.49 Å, 7 Ti (5 at 2.65 and 2 at 2.70 Å) and 2 Ga at 3.09 Å", "Ga2 and Ga3": "4 Ga (2 at 2.53 and 2 at 3.09 Å) and 7 Ti at 2.67 to 2.95 Å"}, "lowest_mixture_of_other_formulas": [{"formula": "Ti5Ga3", "space_group": "I4/mcm", "share_of_atoms": 0.5, "formation_energy_eV_per_atom": -0.507, "structure_is_from": "the Materials Project"}, {"formula": "TiNiGa", "space_group": "P-62m", "share_of_atoms": 0.375, "formation_energy_eV_per_atom": -0.58, "structure_is_from": "the Materials Project"}, {"formula": "TiGa", "space_group": "P4/mmm", "share_of_atoms": 0.125, "formation_energy_eV_per_atom": -0.527, "structure_is_from": "the Materials Project"}], "energy_above_that_mixture_meV_per_atom": 96}, "notes_on_the_results": {"notes": ["Another state ties with parallel spins, which are shown by convention.", "The magnetic order is undecided, since the lowest states are too close to rank with confidence. DFT often gives a metal weak moments that the real one lacks, so this one's may not be real."]}, "run_times": {"relaxation_and_ground_state": ["The learned potential PET-OMat, first guess at the structure, which DFT may not use (8 atoms): 10 s on 4 vCPUs (Intel Xeon).", "r²SCAN single point, 10 runs (8 atoms): from 16 s (360 k-points, light settings) to 34 s (448 k-points, spin-polarised, light settings) on 4 vCPUs (AMD EPYC), summing to 4.7 min.", "r²SCAN single point, 15 runs (spin-polarised): from 17 s (16 atoms, 180 k-points, light settings) to 52 s (16 atoms, 192 k-points, light settings) on 16 vCPUs, summing to 8.3 min.", "r²SCAN relaxation (8 atoms, 300 k-points, spin-polarised, 5 steps): 23 s on 16 vCPUs (AMD EPYC).", "r²SCAN single point, 3 runs (16 atoms, spin-polarised, light settings): from 1.9 min (180 k-points) to 4.1 min (192 k-points) on 16 vCPUs, summing to 9.9 min.", "r²SCAN single point with band energies (8 atoms, 720 k-points, bands at 314 k-points, spin-polarised): 29 s on 16 vCPUs (AMD EPYC).", "Together these used 5.4 vCPU-hours."]}}